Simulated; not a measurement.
{"formula": "Y3Al5S12", "space_group": "Ia-3d", "property": "phonon spectrum", "method": {"name": "harmonic phonons by finite displacements in r²SCAN", "program": "The DFT code for the forces and phonopy 4.13 for the interpolation, with our own scripts for the force constants and sums", "known_error": "In our tests of r²SCAN on insulators without moments, the highest optical frequency at Γ, without any longitudinal shift, was typically 1.3% from the measured one (91 crystals) and the entropy at 298 K 1.2% (62), with nine in ten within about 6 and 4%, but one soft polar mode was 30% too low."}, "notes": ["The force constants are from frozen waves at 2 distinct wavevectors, on a superlattice that is at least 14 Å across.", "The LO–TO splitting is from Born charges and ε∞ found by perturbation theory with r²SCAN.", "The sums over the modes are given whether or not the crystal survives to each temperature, and leave out anharmonicity and thermal expansion.", "An instability between the calculated wavevectors could be missed, as could a weak one to a uniform strain.", "The Debye temperature is that of a Debye spectrum with the same mean frequency, and can lie far from the usual one, which rests on the sound waves.", "The dispersion's lines are in the reciprocal axes of the conventional cell, and run from Γ up to the wave that doubles the primitive cell. A point with * is interpolated, which is least sure for the lowest branches, and can make a real mode imaginary. At ζ = 0 the longitudinal modes have their shift for that direction. Only the lowest and the highest modes are listed, and … stands for the rest.", "The remaining notes are on the crystal's structure and ground state.", "The gap in r²SCAN is typically 20 to 30% too narrow, by our tests."], "structure": {"cell": {"a": 14.869}, "sites": [["Y", "24c", 0.125, 0, 0.25], ["Al", "16a", 0, 0, 0], ["Al", "24d", 0.375, 0, 0.25], ["S", "96h", 0.0284, 0.0572, 0.6492]], "relaxed_in": "r²SCAN", "starting_structure": "a calculated one from the Alexandria database"}, "values": {"has_imaginary_modes": false, "highest_frequency_cm-1": 519, "optical_frequencies_at_gamma_cm-1": [71, 71, 71, 83, 83, 83, 89, 89, 89, 90, 91, 91, 91, 97, 97, 100, 100, 100, 103, 103, 103, 104, 106, 106, 106, 111, 111, 111, 113, 113, 125, 125, 125, 127, 127, 133, 133, 133, 135, 135, 135, 135, 135, 135, 143, 143, 143, 146, 149, 149, 149, 157, 157, 157, 161, 161, 161, 168, 168, 168, 168, 168, 168, 171, 171, 171, 174, 174, 174, 179, 179, 179, 182, 182, 182, 184, 184, 184, 188, 188, 188, 191, 191, 191, 196, 196, 197, 197, 198, 198, 198, 202, 202, 202, 205, 205, 205, 205, 206, 206, 206, 209, 211, 211, 213, 213, 213, 214, 217, 217, 217, 218, 218, 218, 220, 222, 222, 222, 224, 224, 228, 228, 228, 239, 239, 239, 241, 241, 241, 241, 245, 245, 245, 246, 246, 246, 250, 250, 250, 250, 250, 250, 256, 256, 256, 256, 256, 256, 260, 260, 270, 270, 274, 274, 280, 283, 283, 283, 287, 287, 287, 287, 291, 291, 291, 299, 299, 300, 300, 300, 309, 309, 309, 323, 325, 325, 332, 332, 332, 336, 336, 336, 349, 349, 349, 359, 359, 359, 367, 367, 381, 381, 381, 395, 404, 404, 409, 410, 410, 410, 415, 416, 416, 416, 422, 422, 422, 426, 426, 426, 436, 436, 436, 440, 440, 440, 442, 442, 442, 458, 458, 458, 459, 459, 459, 466, 466, 467, 467, 480, 480, 480, 503, 503, 503, 504, 519], "frequencies_at_zone_boundary_cm-1": {"H": [71, 71, 71, 71, 71, 71, 77, 77, 77, 77, 82, 82, 98, 98, 98, 98, 98, 98, 100, 100, 100, 100, 109, 109, 109, 109, 109, 109, 114, 114, 114, 114, 116, 116, 116, 116, 116, 116, 121, 121, 130, 130, 130, 130, 130, 130, 139, 139, 155, 155, 155, 155, 155, 155, 158, 158, 158, 158, 162, 162, 162, 162, 162, 162, 171, 171, 171, 171, 171, 171, 174, 174, 174, 174, 174, 174, 178, 178, 181, 181, 188, 188, 188, 188, 188, 188, 192, 192, 192, 192, 192, 192, 195, 195, 195, 195, 211, 211, 211, 211, 211, 211, 212, 212, 212, 212, 218, 218, 218, 218, 218, 218, 219, 219, 224, 224, 224, 224, 224, 224, 232, 232, 232, 232, 232, 232, 234, 234, 234, 234, 243, 243, 243, 243, 243, 243, 244, 244, 248, 248, 248, 248, 248, 248, 260, 260, 260, 260, 260, 260, 264, 264, 264, 264, 264, 264, 269, 269, 269, 269, 280, 280, 280, 280, 280, 280, 284, 284, 318, 318, 318, 318, 319, 319, 319, 319, 319, 319, 328, 328, 328, 328, 328, 328, 342, 342, 342, 342, 342, 342, 364, 364, 396, 396, 396, 396, 396, 396, 405, 405, 405, 405, 405, 405, 414, 414, 414, 414, 428, 428, 428, 428, 437, 437, 437, 437, 437, 437, 439, 439, 439, 439, 439, 439, 458, 458, 476, 476, 481, 481, 481, 481, 481, 481, 502, 502, 502, 502, 502, 502]}, "dispersion_cm-1": {"(ζ, 0, 0)": {"ζ = 0": [0, 0, 0, 71, 71, 71, 83, 83, 83, 89, 89, 89, 90, 91, 91, 91, 97, 97, 100, 100, 102, 103, 103, 103, 104, 106, 106, 106, 111, 111, 111, 113, 113, "…", 480, 480, 503, 503, 503, 504, 506, 519], "ζ = 1/2*": [41, 41, 67, 69, 71, 75, 75, 80, 83, 83, 84, 91, 91, 92, 92, 94, 98, 99, 99, 99, 99, "…", 502, 503, 503, 503, 505, 513], "ζ = 1": [71, 71, 71, 71, 71, 71, 77, 77, 77, 77, 82, 82, 98, 98, 98, 98, 98, 98, 100, 100, 100, 100, 109, 109, 109, 109, 109, 109, 114, 114, 114, 114, 116, 116, 116, 116, 116, 116, 121, 121, 131, 131, 131, 131, 131, 131, 139, 139, 155, 155, 155, 155, 155, 155, 158, 158, 158, 158, 162, 162, 162, 162, 162, 162, 171, 171, 171, 171, 171, 171, "…", 439, 439, 439, 439, 439, 439, 458, 458, 476, 476, 481, 481, 481, 481, 481, 481, 502, 502, 502, 502, 502, 502]}, "(ζ, ζ, 0)": {"ζ = 0": [0, 0, 0, 71, 71, 71, 83, 83, 83, 89, 89, 89, 90, 91, 91, 91, 97, 97, 100, 100, 102, 103, 103, 103, 104, 106, 106, 106, 111, 111, 111, 113, 113, "…", 480, 480, 503, 503, 503, 504, 506, 519], "ζ = 1/4*": [27, 30, 51, 68, 70, 74, 77, 81, 83, 86, 89, 89, 90, 92, 92, "…", 502, 503, 503, 504, 507, 516], "ζ = 1/2*": [50, 50, 57, 57, 73, 73, 81, 81, 88, 88, 90, 90, 91, 91, 93, 93, 96, 96, 99, 99, 99, 99, 104, 104, 108, 108, 110, 110, 114, 114, "…", 476, 476, 481, 481, 501, 501, 505, 505, 508, 508]}, "(ζ, ζ, ζ)": {"ζ = 0": [0, 0, 0, 71, 71, 71, 83, 83, 83, 89, 89, 89, 90, 91, 91, 91, 97, 97, 100, 100, 102, 103, 103, 103, 104, 106, 106, 106, 111, 111, 111, 113, 113, "…", 480, 480, 503, 503, 503, 504, 506, 519], "ζ = 1/2*": [60, 60, 60, 60, 66, 66, 66, 66, 91, 91, 91, 91, 95, 95, 95, 95, 100, 100, 100, 100, 104, 104, 104, 104, 108, 108, 108, 108, 111, 111, 111, 111, 120, 120, 120, 120, 123, 123, 123, 123, 130, 130, 130, 130, 138, 138, 138, 138, 144, 144, 144, 144, 154, 154, 154, 154, 160, 160, 160, 160, "…", 456, 456, 456, 456, 462, 462, 462, 462, 465, 465, 465, 465, 494, 494, 494, 494, 508, 508, 508, 508], "ζ = 1": [71, 71, 71, 71, 71, 71, 77, 77, 77, 77, 82, 82, 98, 98, 98, 98, 98, 98, 100, 100, 100, 100, 109, 109, 109, 109, 109, 109, 114, 114, 114, 114, 116, 116, 116, 116, 116, 116, 121, 121, 131, 131, 131, 131, 131, 131, 139, 139, 155, 155, 155, 155, 155, 155, 158, 158, 158, 158, 162, 162, 162, 162, 162, 162, 171, 171, 171, 171, 171, 171, "…", 439, 439, 439, 439, 439, 439, 458, 458, 476, 476, 481, 481, 481, 481, 481, 481, 502, 502, 502, 502, 502, 502]}}, "density_of_states": {"bin_width_cm-1": 40, "percent_of_modes": [0, 3, 12, 9, 15, 16, 12, 6, 6, 3, 9, 5, 3]}, "mean_frequency_cm-1": 250, "mean_frequency_by_element_cm-1": {"Y": 130, "Al": 312, "S": 254}, "debye_temperature_of_the_mean_frequency_K": 479, "widest_gap_cm-1": 0, "zero_point_energy_meV_per_atom": 46.4, "vibrational_free_energy_meV_per_atom": {"50 K": 46, "100 K": 44, "200 K": 32, "298 K": 10, "600 K": -96, "1000 K": -295}, "vibrational_entropy_J_per_K_mol_atoms": {"50 K": 1.5, "100 K": 6.5, "200 K": 17.0, "298 K": 25.1, "600 K": 41.3, "1000 K": 53.7}, "isochoric_heat_capacity_J_per_K_mol_atoms": {"50 K": 3.8, "100 K": 11.0, "200 K": 18.9, "298 K": 21.8, "600 K": 24.1, "1000 K": 24.6}, "isochoric_specific_heat_at_298_K_J_per_g_K": 0.553, "mean_on_site_force_constant_N_per_m": {"Y": 106, "Al": 181, "S": 141}, "rms_displacement_along_one_axis_at_298_K_Å": {"Y": 0.088, "Al": 0.084, "S": 0.085}, "rms_displacement_along_one_axis_at_0_K_Å": {"Y": 0.041, "Al": 0.051, "S": 0.05}}, "ground_state": {"method": "r²SCAN", "program": "dft", "energy_above_hull_meV_per_atom": 0, "magnetic_order": "none"}, "notes_on_the_results": {"notes": ["The optical frequencies at Γ are without the shift of the longitudinal modes, which takes none above the highest.", "The zone's boundary is listed only where a wave doubles the cell. The softest mode there has 48% of its kinetic energy on Y, 40% on S and 12% on Al. Y moves furthest.", "The spectrum has no gap wider than 6 cm⁻¹."]}, "run_times": {"this_property": ["r²SCAN single point, 19 runs: from 35 s (80 atoms, 16 k-points) to 4.2 min (160 atoms, 2×2×2 k-mesh) on 16 vCPUs (Intel Xeon), summing to 32 min.", "r²SCAN DFPT permittivity and Born charges with their ground state (80 atoms, 3×3×3 k-mesh, further k-points of its own for the field's response): 95 s on 16 vCPUs (Intel Xeon).", "phonopy, phonon spectrum and thermal properties from given force constants (80 atoms): 10 s on 4 vCPUs (AMD EPYC).", "phonopy, phonon density of states from given force constants (80 atoms): 3 s on 4 vCPUs (AMD EPYC).", "phonopy, phonon dispersion from given force constants (80 atoms): 3 s on 4 vCPUs (AMD EPYC).", "Together these used 9.0 vCPU-hours."]}}